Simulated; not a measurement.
{"formula": "Mn3Co", "space_group": "P4/mmm", "property": "electric field gradients and quadrupole couplings", "method": {"name": "r²SCAN", "program": "dft", "known_error": "In our tests on 74 crystals, none a known magnet or with a U, 83 quadrupole couplings lay typically 10% from the measured ones, but small ones can be far off, and in four salts with nearly degenerate d orbitals Fe's Mössbauer splittings were mostly 1.6 to 3 times too large."}, "notes": ["The gradients are for atoms at rest. Vzz is the tensor's principal value of largest size. A coupling is the size of eQVzz/h, for the isotope's tabulated quadrupole moment Q (Stone, IAEA, INDC(NDS)-0833, 2021). A site's number counts its element's sites in the structure's order.", "The gradients are those of the magnetic state, whose order, uneven filling of the orbitals or slight distortion can give a site a gradient or an asymmetry that the structure's symmetry forbids. Where it makes a site's atoms differ, the largest is given. An NQR line leaves out the hyperfine field of that order, which would split it.", "The remaining notes are on the crystal's structure and ground state.", "r²SCAN puts the magnetic metals Cr, Fe and Co too low in energy beside many of their compounds, so one that has been made can seem unstable, most of all where that element is among its competing phases.", "r²SCAN can give a metal moments that are too large, or that the real one lacks, and can choose the wrong order.", "r²SCAN's large moments on Mn made several metals' volumes over 5% too large in our tests."], "caution": "Some of these results are doubtful; see the notes after them.", "values": {"sites": {"Mn1": {"Vzz_1e21_V_per_m2": -0.6, "asymmetry": 0.0, "isotope": "55Mn", "quadrupole_coupling_size_MHz": 4.82, "highest_NQR_line_MHz": 1.44}, "Mn2": {"Vzz_1e21_V_per_m2": -2.4, "asymmetry": 0.47, "isotope": "55Mn", "quadrupole_coupling_size_MHz": 19.2, "highest_NQR_line_MHz": 5.53}, "Co": {"Vzz_1e21_V_per_m2": -1.01, "asymmetry": 0.0, "Vzz_axis": "along c", "isotope": "59Co", "quadrupole_coupling_size_MHz": 10.2, "highest_NQR_line_MHz": 2.19}}}, "structure": {"cell": {"a": 4.049, "c": 3.153}, "sites": [["Mn", "1a", 0, 0, 0], ["Mn", "2e", 0, 0.5, 0.5], ["Co", "1c", 0.5, 0.5, 0]], "relaxed_in": "r²SCAN", "starting_structure": "a calculated one from the Alexandria database"}, "ground_state": {"method": "r²SCAN", "program": "dft", "energy_above_hull_meV_per_atom": 73, "magnetic_order": "ferrimagnetic"}, "notes_on_the_results": {"notes": ["By Löwdin's projections, Co's d orbitals hold 7.86 electrons, and dxy + dx²−y² − (dxz + dyz)/2 − dz² is +0.01, with z along the axis of Vzz. These counts move charge from anions to cations, so they compare only between sites with like neighbours, and to about 0.03 electron. A positive imbalance makes Vzz more positive, but uneven p orbitals, which aren't counted, often outweigh it.", "At Mn1 and Mn2, a coarser mesh of k-points may change the gradient by up to a quarter, or by 0.04 × 10²¹ V/m² where it is small.", "The remaining notes are on the crystal's structure and ground state.", "The crystal's relaxation moved far from the starting structure.", "The crystal's relaxation began in space group Cmmm with 4 atoms in the primitive cell, and ended within 0.03 Å of the higher symmetry of space group P4/mmm.", "Another structure of this formula, one from the Materials Project in space group Cmcm, lies 9 meV per atom below the crystal."]}, "run_times": {"this_property": ["r²SCAN single point with electric field gradients, 2 runs (4 atoms, spin-polarised): 46 s (7,056 k-points) and 54 s (18,816 k-points) on 16 vCPUs.", "r²SCAN single point (4 atoms, 4,056 k-points, spin-polarised): 56 s on 4 vCPUs (AMD EPYC).", "Together these used 30 vCPU-minutes."]}}